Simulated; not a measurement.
{"formula": "Y2VO4(PO4)", "space_group": "I-4m2", "property": "electronic permittivity and Born charges", "method": {"name": "HSE06 perturbation theory, with the ions held, on the structure from r²SCAN", "program": "dft", "known_error": "In our tests of HSE06 on 19 crystals without moments, the electronic permittivity was typically 2% from the measured one, and at worst 35% too low."}, "notes": ["The indices and the reflectance, at normal incidence, hold well below the gap and above the vibrations, and the polarisability is by Clausius and Mossotti's relation. A single permittivity is a mean over directions, and the single index and the reflectance follow from the mean electronic permittivity. The principal indices are listed lowest first, and the birefringence is their spread.", "Tensors have x along a and y in the plane of a and b, and a Born tensor is that of the atom at its site's listed position, with a row for each direction of the field. An element's sites are numbered in the structure's order.", "The structure's stability wasn't tested in HSE06.", "The remaining notes are on the crystal's structure and ground state.", "In our tests on thirteen oxides of pentavalent V, the gap in r²SCAN was from 13% narrower than the measured one to 30% wider, and more often wider."], "values": {"electronic_permittivity": 3.4, "refractive_index": 1.84, "principal_refractive_indices": [1.791, 1.791, 1.944], "birefringence": 0.153, "reflectance_below_the_gap": 0.088, "electronic_polarisability_Å3_per_formula_unit": 16.1, "electronic_permittivity_tensor": [[3.21, 0, 0], [0, 3.21, 0], [0, 0, 3.78]], "born_charges_e": [{"site": "Y1", "mean": 3.94, "tensor": [[3.43, 0, 0], [0, 3.43, 0], [0, 0, 4.95]]}, {"site": "Y2", "mean": 4.35, "tensor": [[4.43, 0, 0], [0, 4.43, 0], [0, 0, 4.18]]}, {"site": "V", "mean": 4.02, "tensor": [[3.43, 0, 0], [0, 3.43, 0], [0, 0, 5.2]]}, {"site": "P", "mean": 3.66, "tensor": [[3.43, 0, 0], [0, 3.43, 0], [0, 0, 4.1]]}, {"site": "O1", "mean": -2.06, "tensor": [[-2.93, 0, -1.11], [0, -0.8, 0], [-1.17, 0, -2.44]]}, {"site": "O2", "mean": -1.93, "tensor": [[-2.55, 0, -0.6], [0, -1.08, 0], [-0.51, 0, -2.17]]}]}, "structure": {"cell": {"a": 7.03, "c": 6.154}, "sites": [["Y", "2a", 0, 0, 0], ["Y", "2c", 0, 0.5, 0.25], ["V", "2b", 0, 0, 0.5], ["P", "2d", 0, 0.5, 0.75], ["O", "8i", 0.1846, 0, 0.6786], ["O", "8i", 0.3275, 0, 0.0938]], "relaxed_in": "r²SCAN", "starting_structure": "a calculated one, made by putting other elements into a structure from the Materials Project or the Crystallography Open Database and relaxing it with the learned potential PET-OMat"}, "ground_state": {"method": "r²SCAN", "program": "dft", "energy_above_hull_meV_per_atom": 6, "magnetic_order": "none"}, "run_times": {"this_property": ["HSE06 single point (12 atoms, 3×3×3 k-mesh): 10 s on 16 vCPUs (AMD EPYC).", "HSE06 DFPT permittivity and Born charges with their ground state (12 atoms, 3×3×3 k-mesh, further k-points of its own for the field's response): 34 s on 16 vCPUs (AMD EPYC).", "Together these used 12 vCPU-minutes."]}}